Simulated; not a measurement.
{"formula": "MgAu2", "space_group": "C2/m", "property": "band gap", "method": {"name": "HSE06, without phonons or spin–orbit coupling", "program": "dft", "known_error": "In our tests HSE06 closed several narrow gaps, of up to 0.3 eV, and an optical one of 0.75 eV. A zero can also be false where the real crystal has a lower symmetry."}, "values": {"band_gap_eV": 0.0, "band_gap_with_spin_orbit_eV": null}, "structure": {"cell": {"a": 8.948, "b": 4.22, "c": 5.729, "beta": 104.65}, "sites": [["Mg", "4i", 0.3458, 0, 0.1923], ["Au", "2a", 0, 0, 0], ["Au", "2c", 0, 0, 0.5], ["Au", "4i", 0.3258, 0, 0.6917]], "relaxed_in": "r²SCAN", "starting_structure": "a calculated one from the Alexandria database"}, "ground_state": {"method": "r²SCAN", "program": "dft", "energy_above_hull_meV_per_atom": 18, "band_gap_eV": 0.0, "band_gap_with_spin_orbit_eV": 0.0, "magnetic_order": "none"}, "notes_on_the_results": {"notes": ["HSE06 with spin–orbit coupling wasn't run, since so plain a metal would have no gap with it either.", "The remaining notes are on the crystal's structure and ground state.", "Another structure of this formula, one from the Materials Project in space group Cmcm, lies 13 meV per atom below the crystal."]}, "run_times": {"this_property": ["HSE06 single point with band energies (6 atoms, 162 k-points, bands at 9 k-points): 22 s on 16 vCPUs (Intel Xeon)."]}}